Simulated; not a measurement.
{"formula": "Mg4Zn3Sn", "space_group": "P4/mmm", "property": "orbital make-up of the electronic states", "method": {"name": "r²SCAN, with Löwdin's projections of the states", "program": "our DFT code", "known_error": "In our tests on 61 crystals, our DFT code and VASP agreed within 0.05 eV on a centre and 1 point on a share nine times in ten, but another choice of orbitals often changes a share by 10 to 60% of itself, and typically moves a centre by 0.1 eV, or by 0.3 for an early metal's d and 0.7 for a metal's p."}, "notes": ["Our DFT code projects the states on free atoms' orbitals, made orthogonal by Löwdin's method, and our own script averages over energy, so counts and shares are approximate.", "A shell's centre is the mean energy of the middle 80% of its filled states, over all its element's atoms, and its marks are the means around their 10% and 90% points. Its count includes its share of the bonds, so a formally empty shell has one too.", "In our tests against measurement (in arXiv:1505.05245 and arXiv:2007.11150), r²SCAN put the d states of Zn and Cd 1.6 to 3.2 eV too high.", "Energies are from the Fermi level, and states are counted down to −17 eV. A shell may have gaps between its marks, so its centre is a mean and needn't be a level. Weight in a distant band can pull a mark far out, and the centre too.", "Densities of states are of both spins, and are converged to about 5%, except beside narrow peaks and in dips. Those at the Fermi level are averaged over about 0.1 eV, so beside a steep edge they take in its tail.", "These states are calculated without spin–orbit coupling, which would split Sn 5p."], "caution": "Some of these results are doubtful; see the notes after them.", "structure": {"cell": {"a": 4.364, "c": 7.933}, "sites": [["Mg", "4i", 0, 0.5, 0.2299], ["Zn", "1a", 0, 0, 0], ["Zn", "1b", 0, 0, 0.5], ["Zn", "1c", 0.5, 0.5, 0], ["Sn", "1d", 0.5, 0.5, 0.5]], "relaxed_in": "r²SCAN", "starting_structure": "a calculated one from the Alexandria database"}, "values": {"filled_shells": {"Zn 3d": {"electrons_per_atom": 10.0, "centre_eV": -7.64, "lower_mark_eV": -7.8, "upper_mark_eV": -7.5}, "Sn 5s": {"electrons_per_atom": 1.8, "centre_eV": -7.61, "lower_mark_eV": -9.6, "upper_mark_eV": -3.1}, "Sn 5p": {"electrons_per_atom": 4.1, "centre_eV": -3.09, "lower_mark_eV": -6.1, "upper_mark_eV": -0.8}}, "states_at_the_fermi_level_per_eV_per_atom": 0.34, "mean_states_per_eV_per_atom_in_ranges_from_the_fermi_level": {"−1.5 to 0 eV": 0.32, "−0.3 to 0 eV": 0.33, "0 to 0.3 eV": 0.34, "0 to 1.5 eV": 0.34}, "shares_at_the_fermi_level_percent": {"Sn 5p": 16, "Sn 5s": 2, "Zn 3d": 1, "the rest": 82}, "states_at_the_fermi_level_per_eV_per_atom_of_its_element": {"Zn 3d": 0.006, "Sn 5s": 0.049, "Sn 5p": 0.42}}, "ground_state": {"method": "r²SCAN", "program": "our DFT code", "energy_above_hull_meV_per_atom": 134, "magnetic_order": "none"}, "notes_on_the_results": {"notes": ["Within 1.5 eV of the Fermi level the density of states, per eV and atom and averaged over about 0.1 eV, is highest (0.38) at +0.45 eV. Within 1.5 eV of the Fermi level it is lowest (0.30) at −1.10 eV.", "The rest of the states lies in shells that aren't named, such as most elements' outer s, or in no orbital, as between the atoms. At the Fermi level it is so large that the named shells are a poor description. Most metals' empty p shells aren't projected on, so their neighbours' counts and shares take in part of that weight."]}, "run_times": {"this_property": ["Our DFT code, r²SCAN single point with density of states (8 atoms, 320 k-points, 2,025-point k-mesh for the density of states): 11 s on 16 vCPUs (AMD EPYC)."]}}